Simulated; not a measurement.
{"material": "amorphous Si₀.₆Ta₀.₄O₁.₈₉N₀.₂₁ on GaN", "family": "amorphous insulators on GaN and silicon carbide", "design": {"channel": "GaN", "host": "Si", "guest": "Ta", "share": 0.4, "nitrogen": 0.1}, "what": "one cell of amorphous Si₀.₆Ta₀.₄O₁.₈₉N₀.₂₁", "formula": "Ta14N8O65Si21", "method": "Quenched from the melt with the learned potential PET-MAD, which also gave the vibrations, and relaxed with its cell in r²SCAN (our DFT code). The gap with vibrations is from one snapshot, so its difference from the gap at rest is noisy. A gap is at Γ. It passes over one filled level for every 20 anions, and up to as many empty ones that are spread over fewer than ten atoms. The optical permittivity is from r²SCAN in VASP.", "check_against_measurements": {"summary": "Barriers for holes were compared with 18 photoemission values from three groups, mostly of simple oxides on GaN. A change of insulator within one group's values was 0.63 eV off, against 1.03 eV for predicting no change, but among the metal oxides alone it was hardly better than predicting no change. Barriers for electrons failed the same check (1.6 eV off, no better than no change), and oxynitrides, the interface's own dipole and the other properties are unchecked.", "properties": {"barrier for holes": {"bar": "missed, with an error in a change of 0.63 eV, where 0.5 was allowed and predicting no change gives 1.03", "least_change_taken_as_resolved": "0.65 eV"}}, "failed": {"barrier for electrons": "an error in a change of 1.63 eV, against a bar of 0.50 and 1.60 for predicting no change"}}, "known_limit": "Against 12 measured cases on GaN and SiC, ten of this method's conduction edges were within about 0.8 eV, as often high as low. MgO's was about 3 eV too low, and that of an oxide of Al and Ti 1.5 eV too high. So a change in the barrier for electrons between insulators was no better than predicting none.", "caveats": ["By our own rule, a cell is partly crystallised if its cations' strongest Bragg peak is over half a perfect crystal's. Glassy ones have 0.15 to 0.4 of it, and some lie between.", "The hybrid's gaps of these glasses can miss those of real films by about 2 eV either way. Silica's is 9.9 eV against a measured 8.9 (Afanas'ev and Stesmans, 2000), and MgO's barriers on GaN are 2.3 eV for holes and 0.1 for electrons, against a measured 1.2 and 2.8 (Supardan and colleagues, 2019)."], "quench_ps": 13.8, "partly_crystallised": false, "density_g_cm3": 4.132, "optical_permittivity_zz": 2.831, "gap_ev": {"r2scan": 3.816, "hse06": 4.765, "dielectric_dependent_pbe0": 6.424, "dielectric_dependent_pbe0_with_vibrations": 6.509}, "cations": {"Si": {"anions_around": 4.0, "median_bond_angstrom": 1.624}, "Ta": {"anions_around": 5.071, "median_bond_angstrom": 1.924}}, "largest_force_left_ev_angstrom": 0.067, "structure_from_learned_potential": {"lattice_angstrom": [[12.031, 0.0, 0.0], [0.0, 12.031, 0.0], [0.0, 0.0, 12.031]], "sites_fractional": [["Ta", 0.2126, 0.6802, 0.7634], ["Si", 0.6262, 0.8251, 0.2827], ["Ta", 0.1817, 0.2426, 0.0394], ["O", 0.9539, 0.6475, 0.9421], ["Si", 0.2115, 0.088, 0.4986], ["O", 0.5176, 0.493, 0.4219], ["Si", 0.4053, 0.4814, 0.4963], ["O", 0.1106, 0.6231, 0.4066], ["N", 0.3007, 0.3295, 0.1193], ["O", 0.0239, 0.2314, 0.9969], ["O", 0.1914, 0.5307, 0.824], ["Ta", 0.5756, 0.8451, 0.5497], ["O", 0.8498, 0.2169, 0.8607], ["O", 0.9156, 0.4835, 0.5179], ["O", 0.2562, 0.1185, 0.9959], ["O", 0.405, 0.0331, 0.8756], ["O", 0.552, 0.026, 0.0258], ["O", 0.3338, 0.9534, 0.3112], ["Si", 0.0239, 0.8021, 0.1802], ["Ta", 0.2655, 0.8602, 0.2278], ["Si", 0.2267, 0.6015, 0.3422], ["Si", 0.3955, 0.2513, 0.1949], ["O", 0.1966, 0.3394, 0.9157], ["N", 0.9446, 0.7402, 0.5283], ["Ta", 0.8054, 0.0514, 0.3068], ["N", 0.5451, 0.2296, 0.4455], ["O", 0.2736, 0.1751, 0.764], ["Si", 0.4708, 0.6329, 0.704], ["Ta", 0.0183, 0.6069, 0.5296], ["O", 0.7481, 0.8854, 0.3008], ["O", 0.2735, 0.5511, 0.0493], ["O", 0.4276, 0.5442, 0.6119], ["O", 0.6135, 0.9699, 0.6389], ["O", 0.1364, 0.1444, 0.5953], ["O", 0.7291, 0.8136, 0.5028], ["O", 0.3101, 0.9729, 0.7019], ["O", 0.7584, 0.9415, 0.0336], ["Ta", 0.6481, 0.3768, 0.0728], ["O", 0.9184, 0.9606, 0.4], ["Si", 0.8926, 0.9585, 0.0437], ["Ta", 0.6881, 0.4761, 0.7651], ["O", 0.3646, 0.2653, 0.322], ["O", 0.126, 0.1642, 0.1734], ["O", 0.4158, 0.8581, 0.5567], ["N", 0.6759, 0.4344, 0.2129], ["Ta", 0.0534, 0.0689, 0.2656], ["Si", 0.412, 0.2443, 0.449], ["O", 0.5597, 0.7181, 0.6402], ["O", 0.7217, 0.4763, 0.6167], ["O", 0.7968, 0.431, 0.0212], ["O", 0.9381, 0.7615, 0.2772], ["Si", 0.0446, 0.7412, 0.9825], ["O", 0.7334, 0.1145, 0.4239], ["O", 0.4772, 0.1276, 0.6967], ["O", 0.5853, 0.8801, 0.1678], ["O", 0.1392, 0.1049, 0.3868], ["O", 0.3707, 0.3552, 0.5185], ["O", 0.1422, 0.3364, 0.7065], ["N", 0.106, 0.701, 0.1096], ["O", 0.5055, 0.3148, 0.1446], ["O", 0.3328, 0.8971, 0.0823], ["Si", 0.1518, 0.5658, 0.1143], ["O", 0.6811, 0.1827, 0.6206], ["O", 0.4572, 0.532, 0.2108], ["Si", 0.65, 0.982, 0.1041], ["Ta", 0.8657, 0.8155, 0.4161], ["Si", 0.7169, 0.215, 0.8762], ["N", 0.9702, 0.8415, 0.0501], ["O", 0.1854, 0.5256, 0.2384], ["O", 0.3075, 0.5422, 0.4276], ["O", 0.9369, 0.0365, 0.9437], ["O", 0.6604, 0.1086, 0.817], ["O", 0.1333, 0.7585, 0.8825], ["Si", 0.2919, 0.8875, 0.6005], ["Ta", 0.9249, 0.4953, 0.9561], ["Si", 0.67, 0.2194, 0.4889], ["O", 0.7359, 0.5394, 0.4089], ["O", 0.55, 0.849, 0.39], ["O", 0.0527, 0.1537, 0.7954], ["O", 0.9146, 0.0112, 0.1676], ["O", 0.5328, 0.4635, 0.9997], ["N", 0.3651, 0.6815, 0.777], ["O", 0.3322, 0.1442, 0.497], ["O", 0.2794, 0.7167, 0.2964], ["O", 0.6698, 0.3311, 0.8174], ["O", 0.1084, 0.6027, 0.6516], ["Si", 0.6079, 0.0961, 0.6915], ["Si", 0.9665, 0.1602, 0.8984], ["Si", 0.1508, 0.2011, 0.7147], ["Ta", 0.394, 0.0295, 0.0303], ["O", 0.6944, 0.0729, 0.1947], ["O", 0.8077, 0.5349, 0.8347], ["O", 0.215, 0.7866, 0.6419], ["O", 0.9247, 0.1556, 0.3067], ["N", 0.109, 0.9078, 0.2317], ["O", 0.5618, 0.5621, 0.782], ["Si", 0.7857, 0.4515, 0.4974], ["Si", 0.3666, 0.0795, 0.7558], ["O", 0.4012, 0.1233, 0.1568], ["O", 0.6824, 0.2324, 0.0061], ["Si", 0.1372, 0.4109, 0.8183], ["O", 0.0496, 0.489, 0.0623], ["Ta", 0.6118, 0.54, 0.3065], ["Ta", 0.3987, 0.4625, 0.0909], ["O", 0.0026, 0.4183, 0.8476], ["O", 0.6369, 0.6915, 0.2658], ["O", 0.7591, 0.3236, 0.4717], ["O", 0.2184, 0.9548, 0.5109]]}, "structure_after_r2scan": {"lattice_angstrom": [[11.574, -0.444, 0.116], [-0.444, 11.953, -0.135], [0.116, -0.135, 12.439]], "sites_fractional": [["Ta", 0.2086, 0.6847, 0.7717], ["Si", 0.622, 0.816, 0.2843], ["Ta", 0.1811, 0.2395, 0.0373], ["O", 0.9638, 0.6532, 0.9392], ["Si", 0.2114, 0.0828, 0.5013], ["O", 0.5233, 0.5058, 0.43], ["Si", 0.397, 0.4836, 0.4868], ["O", 0.1309, 0.6407, 0.4336], ["N", 0.2945, 0.3299, 0.1289], ["O", 0.0198, 0.2274, 0.9986], ["O", 0.2099, 0.5321, 0.8199], ["Ta", 0.5726, 0.8384, 0.5413], ["O", 0.8441, 0.2143, 0.8665], ["O", 0.9317, 0.5195, 0.527], ["O", 0.2531, 0.1185, 0.9866], ["O", 0.4002, 0.0192, 0.8703], ["O", 0.5479, 0.0065, 0.0269], ["O", 0.3474, 0.9639, 0.3052], ["Si", 0.023, 0.8044, 0.1811], ["Ta", 0.2705, 0.8636, 0.2294], ["Si", 0.2244, 0.6076, 0.3442], ["Si", 0.3879, 0.2473, 0.1936], ["O", 0.2094, 0.3442, 0.9216], ["N", 0.9561, 0.7735, 0.524], ["Ta", 0.8003, 0.0582, 0.3012], ["N", 0.5557, 0.2578, 0.4476], ["O", 0.2736, 0.1596, 0.7671], ["Si", 0.4639, 0.63, 0.6915], ["Ta", 0.0357, 0.6492, 0.5563], ["O", 0.7445, 0.8919, 0.3012], ["O", 0.2791, 0.5565, 0.0701], ["O", 0.3974, 0.5477, 0.6027], ["O", 0.621, 0.965, 0.6285], ["O", 0.137, 0.1351, 0.6005], ["O", 0.7296, 0.8119, 0.4908], ["O", 0.2869, 0.9515, 0.7045], ["O", 0.7524, 0.9212, 0.0448], ["Ta", 0.6507, 0.3791, 0.0762], ["O", 0.9248, 0.9749, 0.3859], ["Si", 0.8915, 0.9536, 0.0496], ["Ta", 0.682, 0.4752, 0.7591], ["O", 0.3689, 0.2492, 0.3193], ["O", 0.1341, 0.1575, 0.1708], ["O", 0.4078, 0.8521, 0.5567], ["N", 0.6874, 0.4334, 0.2138], ["Ta", 0.0569, 0.0707, 0.2719], ["Si", 0.416, 0.2463, 0.444], ["O", 0.5622, 0.71, 0.6246], ["O", 0.7278, 0.4802, 0.6173], ["O", 0.8029, 0.4299, 0.0176], ["O", 0.9317, 0.7584, 0.2747], ["Si", 0.0559, 0.7496, 0.9886], ["O", 0.7284, 0.1216, 0.4171], ["O", 0.4707, 0.1051, 0.6865], ["O", 0.5718, 0.8649, 0.1757], ["O", 0.1442, 0.1069, 0.3924], ["O", 0.3589, 0.354, 0.504], ["O", 0.1592, 0.3285, 0.716], ["N", 0.1101, 0.7087, 0.1121], ["O", 0.502, 0.3181, 0.1438], ["O", 0.3207, 0.894, 0.0801], ["Si", 0.1483, 0.573, 0.1221], ["O", 0.6828, 0.1827, 0.613], ["O", 0.464, 0.5276, 0.2236], ["Si", 0.641, 0.9668, 0.1086], ["Ta", 0.8724, 0.8242, 0.4106], ["Si", 0.7051, 0.2164, 0.8719], ["N", 0.9764, 0.8448, 0.0548], ["O", 0.156, 0.5387, 0.2469], ["O", 0.309, 0.5328, 0.4046], ["O", 0.9256, 0.0304, 0.9465], ["O", 0.652, 0.1065, 0.8063], ["O", 0.1535, 0.7717, 0.8942], ["Si", 0.2778, 0.8753, 0.5953], ["Ta", 0.9311, 0.4982, 0.9461], ["Si", 0.6799, 0.2292, 0.4891], ["O", 0.7517, 0.5389, 0.4113], ["O", 0.5391, 0.8287, 0.3883], ["O", 0.0453, 0.1481, 0.7975], ["O", 0.9152, 0.0113, 0.1685], ["O", 0.5441, 0.4737, 0.0116], ["N", 0.3677, 0.6999, 0.7622], ["O", 0.3413, 0.1385, 0.4975], ["O", 0.2873, 0.7211, 0.2938], ["O", 0.6648, 0.3283, 0.8089], ["O", 0.0629, 0.6174, 0.7002], ["Si", 0.6081, 0.0901, 0.6822], ["Si", 0.9584, 0.155, 0.9006], ["Si", 0.1524, 0.1918, 0.7183], ["Ta", 0.387, 0.025, 0.0216], ["O", 0.6881, 0.0682, 0.1909], ["O", 0.8047, 0.5334, 0.8351], ["O", 0.1952, 0.7625, 0.6248], ["O", 0.9296, 0.165, 0.2993], ["N", 0.1116, 0.9113, 0.2383], ["O", 0.5472, 0.5536, 0.7647], ["Si", 0.8025, 0.4638, 0.5034], ["Si", 0.3586, 0.0596, 0.7557], ["O", 0.3954, 0.1227, 0.1435], ["O", 0.6619, 0.2349, 0.9954], ["Si", 0.1518, 0.4067, 0.8236], ["O", 0.0489, 0.4949, 0.0563], ["Ta", 0.626, 0.5356, 0.3122], ["Ta", 0.4034, 0.4663, 0.1023], ["O", 0.0115, 0.4117, 0.8488], ["O", 0.6524, 0.6865, 0.2667], ["O", 0.7863, 0.3305, 0.48], ["O", 0.2112, 0.9474, 0.5103]]}, "run_times": ["r²SCAN and HSE06 on the channel's crystal in our DFT code (4 atoms): 11 s on 16 vCPUs (Intel Xeon).", "melt, quench and vibrations of the glass with PET-MAD, 6 runs (108 atoms): 1,920 to 2,164 s each on 4 vCPUs (AMD EPYC).", "r²SCAN relaxation of the glass in our DFT code, 6 runs (108 atoms): 183 to 544 s each on 16 vCPUs (AMD EPYC, Intel Xeon).", "levels of the glass in our DFT code, once with HSE06 and twice with dielectric-dependent PBE0, 6 runs (108 atoms): 189 to 518 s each on 16 vCPUs (AMD EPYC, Intel Xeon).", "melt and quench of the insulator on the channel with PET-MAD, 10 runs (291 atoms): 767 to 2,018 s each on 16 vCPUs (AMD EPYC, Intel Xeon).", "r²SCAN relaxation of the stack in our DFT code, 10 runs (381 atoms): 426 to 1,284 s each on 16 vCPUs (AMD EPYC, Intel Xeon)."]}